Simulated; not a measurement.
{"formula": "Ba4HfN4", "space_group": "P-1", "property": "relaxed structure and formation energy", "method": {"name": "r²SCAN", "program": "dft", "known_error": "On compounds other than oxides and halides in our tests, it missed measured formation enthalpies by 0.06 eV per atom and volumes by 1.6% on average. Its competing phases and elements may have used any of our builds. Put on one zero, their energies agreed within 0.13 meV per atom in nine of ten, but about one magnetic run in fifty ended in another state."}, "notes": ["A learned potential took the relaxation's first steps, and DFT finished it. No distortion of lower symmetry was looked for, except any that an order of spins or orbitals brings, so the crystal may be unstable against one.", "The values with spin–orbit coupling rest on a further run, with no atom moved. All the others leave it out.", "The hull is built from a list of measured and predicted phases of these elements, in the same method. Most of those were relaxed by a learned potential and then loosely by DFT, which in a few left the potential's cell as it was.", "In our tests the cohesive energies of 22 transition metals missed by 0.4 eV per atom on average, and a compound carries its elements' errors in proportion.", "A label such as Ba1 counts that element's sites, in the structure's order.", "The formation energy is relative to bcc Ba, hcp Hf and N₂ molecules.", "Our list of phases has no other structure of this formula, so none was compared.", "The gap in r²SCAN is typically 20 to 30% too narrow, by our tests."], "structure": {"cell": {"a": 6.832, "b": 6.849, "c": 9.959, "alpha": 71.66, "beta": 78.72, "gamma": 65.77}, "sites": [["Ba", "2i", 0.2135, 0.477, 0.1189], ["Ba", "2i", 0.2383, 0.9197, 0.3395], ["Ba", "2i", 0.2445, 0.2623, 0.5363], ["Ba", "2i", 0.2829, 0.0068, 0.9381], ["Hf", "2i", 0.279, 0.6589, 0.7424], ["N", "2i", 0.0369, 0.8267, 0.872], ["N", "2i", 0.1118, 0.6789, 0.5807], ["N", "2i", 0.4449, 0.3484, 0.8731], ["N", "2i", 0.4853, 0.8304, 0.6845]], "relaxed_in": "r²SCAN", "before_relaxation": {"source": "a guess, made by putting other elements into a known structure and scaling its cell", "space_group": "P-1", "cell": {"a": 6.902, "b": 6.922, "c": 10.024, "alpha": 71.72, "beta": 79.12, "gamma": 65.87}, "sites": [["Ba", "2i", 0.2196, 0.4716, 0.1163], ["Ba", "2i", 0.2309, 0.9222, 0.3377], ["Ba", "2i", 0.2507, 0.2654, 0.5319], ["Ba", "2i", 0.2795, 0.0093, 0.9353], ["Hf", "2i", 0.28, 0.656, 0.7423], ["N", "2i", 0.0397, 0.8166, 0.876], ["N", "2i", 0.1075, 0.6802, 0.5789], ["N", "2i", 0.4549, 0.3432, 0.8722], ["N", "2i", 0.4801, 0.8358, 0.6874]]}}, "values": {"formation_energy_eV_per_atom": -1.037, "energy_above_hull_meV_per_atom": 17, "cohesive_energy_eV_per_atom": 4.78, "band_gap_eV": 1.28, "gap_is_direct": true, "least_direct_gap_eV": 1.28, "density_g_per_cm3": 6.47, "volume_Å3_per_atom": 22.34, "magnetic_order": "none", "formation_energy_with_spin_orbit_eV_per_atom": -1.038, "band_gap_with_spin_orbit_eV": 1.28, "least_direct_gap_with_spin_orbit_eV": 1.28, "dimensions_of_bonding": 3, "is_polar": false, "nearest_neighbours_Å": {"Hf–N": 2.06, "Ba–N": 2.64}, "neighbours": {"Ba1": "6 N at 2.81 to 3.52 Å [1 more N at 4.14 Å]", "Ba2": "5 N at 2.66 to 3.15 Å [distorted BaN₅ trigonal bipyramid]", "Ba3": "4 N at 2.64 to 2.80 Å [BaN₄, with angles of 86 to 135°]", "Ba4": "5 N at 2.71 to 2.99 Å [distorted BaN₅ square pyramid]", "Hf": "4 N (1 at 2.06, 1 at 2.08 and 2 at 2.09 Å) [HfN₄ tetrahedron, angles 103 to 119°]", "N1, N3 and N4": "1 Hf at 2.06 to 2.09 Å and 5 Ba at 2.64 to 3.16 Å", "N2": "1 Hf at 2.09 Å and 5 Ba (4 at 2.66 to 3.02 and 1 at 3.52 Å)"}, "shortest_distances_of_other_pairs_Å": {"Ba–Ba": 3.38, "Ba–Hf": 3.53}, "lowest_mixture_of_other_formulas": [{"formula": "Ba5Hf2N6", "space_group": "P-1", "share_of_atoms": 0.722, "formation_energy_eV_per_atom": -1.216, "structure_is_by_analogy": true}, {"formula": "Ba12N7", "space_group": "P2/m", "share_of_atoms": 0.248, "formation_energy_eV_per_atom": -0.624, "structure_is_from": "our own calculations"}, {"formula": "BaN2", "space_group": "C2/c", "share_of_atoms": 0.029, "formation_energy_eV_per_atom": -0.68, "structure_is_from": "the Materials Project"}], "energy_above_that_mixture_meV_per_atom": 17}, "notes_on_the_results": {"notes": ["Through its 4 to 6 N, each Ba shares a face with 0 to 1 Ba, edges with 4 to 7 Ba and 0 to 3 Hf, and corners with 6 to 9 Ba (Ba–N–Ba 76 to 164°) and 0 to 4 Hf. Through its 4 N, Hf shares edges with 5 Ba, and corners with 10 Ba.", "No moments survive from a start with parallel spins.", "The band gap is direct, at the zone-boundary point k = (0.5, 0.5, 0). Here k is in the reciprocal axes of the conventional cell."]}, "run_times": {"relaxation_and_ground_state": ["The learned potential PET-MAD, first guess at the structure, which DFT may not use (18 atoms): 12 s on 4 vCPUs (Intel Xeon).", "r²SCAN single point, 2 runs (18 atoms): 12 s (24 k-points, spin-polarised) and 18 s (120 k-points) on 16 vCPUs (AMD EPYC).", "r²SCAN single point (18 atoms, 18 k-points): 9 s on 4 vCPUs (AMD EPYC).", "r²SCAN relaxation (18 atoms, 24 k-points, 7 steps): 11 s on 16 vCPUs (AMD EPYC).", "r²SCAN single point with band energies, 2 runs (18 atoms, 24 k-points): 12 s (bands at 24 k-points) and 22 s (bands at 113 k-points) on 16 vCPUs (AMD EPYC).", "r²SCAN+SOC single point with band energies (18 atoms, 18 k-points, bands at 13 k-points): 21 s on 16 vCPUs (AMD EPYC).", "Together these used 27 vCPU-minutes."]}}